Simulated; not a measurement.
{"formula": "FeCo5Al6", "space_group": "Cmmm", "property": "magnetic ground state among collinear orders", "method": {"name": "r²SCAN", "program": "dft", "known_error": "On metals of V to Ni other than oxides and halides in our tests, it told rightly whether a magnet has a net moment or is an antiferromagnet in 82 of 96, made strong magnets' net moments 14% too large on average, and gave moments to 13 of 22 that have no magnetic order. Its competing phases and elements may have used one too. Put on one zero, their energies agreed within 0.13 meV per atom in nine of ten, but about one magnetic run in fifty ended in another state."}, "notes": ["The moments are spins alone, and a site's is that within a sphere whose radius is about 0.4 of its atom's shortest bond.", "A label such as Co1 counts that element's sites, in the structure's order.", "The polarisation is averaged over about 0.1 eV.", "Moments that are too large can reverse the polarisation's sign, as they do in iron.", "r²SCAN puts the magnetic metals Cr, Fe and Co too low in energy beside many of their compounds, so one that has been made can seem unstable, most of all where that element is among its competing phases.", "In our tests r²SCAN made most magnetic metals' net moments too large, a few by over half. A weak moment can be several times too large, and even a large one may not be real."], "values": {"magnetic_order": "ferrimagnetic", "kind_of_order_is_decided_in_this_method": false, "net_moment_μB_per_formula_unit": 0.13, "magnetisation_T": 0.011, "site_moments_μB": {"Fe": -0.09, "Co1": 0.08, "Co3": 0.11}, "spin_polarisation_at_fermi_level_percent": 1}, "structure": {"cell": {"a": 3.995, "b": 11.985, "c": 5.653}, "sites": [["Fe", "2a", 0, 0, 0], ["Co", "2d", 0, 0, 0.5], ["Co", "4i", 0, 0.3319, 0], ["Co", "4j", 0, 0.3323, 0.5], ["Al", "4l", 0, 0.5, 0.2474], ["Al", "8n", 0, 0.1656, 0.2482]], "relaxed_in": "r²SCAN", "starting_structure": "a calculated one from the Alexandria database"}, "ground_state": {"method": "r²SCAN", "program": "dft", "energy_above_hull_meV_per_atom": 9}, "notes_on_the_results": {"notes": ["The magnetic order is undecided, since the lowest states are too close to rank with confidence. The values are for one of them. Spins are parallel out to 2.81 Å, and opposed in all of the Co1–Fe pairs at 2.83 Å and in none of the Co1–Co3 pairs at 2.83 Å. DFT often gives a metal weak moments that the real one lacks, so this one's may not be real.", "This is the lowest state found from 13 collinear starts. With the two compared states relaxed and with the full k-points, the best other state whose large spins aren't parallel, which has no moments, lies 0.6 meV per magnetic atom higher. The atoms that count as magnetic here are all of the Fe and 3/5 of the Co."]}}